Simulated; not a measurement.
{"formula": "KZnSbTe3", "space_group": "P2_1/m", "property": "orbital make-up of the electronic states", "method": {"name": "r²SCAN+rVV10, with Löwdin's projections of the states", "program": "our DFT code", "known_error": "In our tests on 61 crystals, our DFT code and VASP agreed within 0.05 eV on a centre and 1 point on a share nine times in ten, but another choice of orbitals often changes a share by 10 to 60% of itself, and typically moves a centre by 0.1 eV, or by 0.3 for an early metal's d and 0.7 for a metal's p."}, "notes": ["Our DFT code projects the states on free atoms' orbitals, made orthogonal by Löwdin's method, and our own script averages over energy, so counts and shares are approximate.", "A shell's centre is the mean energy of the middle 80% of its filled states, over all its element's atoms, and its marks are the means around their 10% and 90% points. Its count includes its share of the bonds, so a formally empty shell has one too.", "In our tests against measurement (in arXiv:1505.05245 and arXiv:2007.11150), r²SCAN put the d states of Zn and Cd 1.6 to 3.2 eV too high.", "Energies are from the valence-band top, and states are counted down to −17 eV. A shell may have gaps between its marks, so its centre is a mean and needn't be a level. Weight in a distant band can pull a mark far out, and the centre too.", "The shares of the highest filled and the lowest empty state are means over any states that are degenerate with them. Those within 0.3 eV can differ, since a flatter band nearby can outweigh that state.", "The rest of the states lies in shells that aren't named, such as most elements' outer s, or in no orbital, as between the atoms. Most metals' empty p shells aren't projected on, so their neighbours' counts and shares take in part of that weight.", "These states are calculated without spin–orbit coupling, which would split Sb 5p and Te 5p.", "The remaining notes are on the crystal's structure and ground state.", "The gap in r²SCAN+rVV10 is typically 20 to 30% too narrow, by our tests.", "With spin–orbit coupling a gap in r²SCAN+rVV10 is usually too narrow, so it needn't be nearer the real one than the gap without."], "structure": {"cell": {"a": 9.612, "b": 4.363, "c": 10.113, "beta": 105.76}, "sites": [["K", "2e", 0.1946, 0.25, 0.2461], ["Zn", "2e", 0.0816, 0.25, 0.6082], ["Sb", "2e", 0.6675, 0.25, 0.128], ["Te", "2e", 0.112, 0.25, 0.8759], ["Te", "2e", 0.549, 0.25, 0.8352], ["Te", "2e", 0.7948, 0.25, 0.4694]], "relaxed_in": "r²SCAN+rVV10", "starting_structure": "a calculated one from the Alexandria database"}, "values": {"filled_shells": {"K 3p": {"electrons_per_atom": 6.0, "centre_eV": -14.19, "lower_mark_eV": -14.2, "upper_mark_eV": -14.2}, "Zn 3d": {"electrons_per_atom": 10.0, "centre_eV": -6.97, "lower_mark_eV": -7.1, "upper_mark_eV": -6.8}, "Sb 5s": {"electrons_per_atom": 1.9, "centre_eV": -8.42, "lower_mark_eV": -12.0, "upper_mark_eV": -1.0}, "Sb 5p": {"electrons_per_atom": 2.7, "centre_eV": null, "lower_mark_eV": null, "upper_mark_eV": -1.9}, "Te 5s": {"electrons_per_atom": 1.9, "centre_eV": -10.73, "lower_mark_eV": -11.8, "upper_mark_eV": -7.1}, "Te 5p": {"electrons_per_atom": 4.7, "centre_eV": -2.1, "lower_mark_eV": -4.7, "upper_mark_eV": -0.6}}, "shares_within_0.3_eV_of_the_valence_band_top_percent": {"Te 5p": 80, "Sb 5s": 13, "Sb 5p": 2, "the rest": 4}, "shares_within_0.3_eV_of_the_conduction_band_bottom_percent": {"Sb 5p": 42, "Te 5p": 28, "Te 5s": 5, "Sb 5s": 1, "the rest": 25}, "shares_of_the_highest_filled_state_percent": {"Te 5p": 81, "Sb 5s": 13, "Sb 5p": 1, "the rest": 5}, "shares_of_the_lowest_empty_state_percent": {"Sb 5p": 59, "Te 5p": 17, "Te 5s": 12, "the rest": 12}}, "ground_state": {"method": "r²SCAN+rVV10", "program": "our DFT code", "energy_above_hull_meV_per_atom": 14, "magnetic_order": "none"}, "notes_on_the_results": {"notes": ["Part of Sb 5p lies far down, among the s bands, which pull its lower mark down to −9.3 eV, and can pull its centre too, which comes out at −3.75 eV, so neither is given as a value.", "The highest energy at which K 3p holds most of the states is −14.11 eV, and the next band begins 1.45 eV above that."]}, "run_times": {"this_property": ["Our DFT code, r²SCAN+rVV10 single point with density of states (12 atoms, 54 k-points, 468-point k-mesh for the density of states): 48 s on 16 vCPUs (Intel Xeon)."]}}